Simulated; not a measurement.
{"formula": "RhSbAs", "space_group": "P2_1/c", "property": "point defect", "of": {"defect": "P on As's site"}, "method": {"name": "HSE06 supercell at one k-point, with the atoms held where r²SCAN left them after a search in PBEsol, and corrected for its size", "program": "VASP 6.6.1, with our DFT code for the band gap and the permittivities, and pydefect 0.10.1 for the correction"}, "notes": ["Charges from +2 to −2 were calculated, in a supercell of 72 atoms whose images lie 11.7 Å apart. There, at one mean-value k-point, away from Γ, VASP relaxed 15 defect structures with PBEsol, and then, with r²SCAN, the best at each charge that the defect held. A relaxation stops, often at its first step in the second functional, once it is predicted to gain under 4 meV more in the first or 8 meV in the second, and that gain is counted. One that runs out of steps may have up to 50 meV left. The size correction (after Kumagai and Oba) uses a static permittivity of 29 to 31 by axis, from our DFT code's perturbation theory with r²SCAN. That functional gives this crystal a direct gap of only 0.50 eV, so the permittivity is a rough one, from a coarse k-mesh that avoids the points of high symmetry.", "An electron that might trap itself beside it wasn't sought. Only the nearest neighbours are listed, so longer bonds may be left out."], "caution": "The crystal's structure or ground state is in some doubt; see the notes after the results.", "values": {"host_band_gap_eV": 0.59, "stable_charges": [0], "transition_levels": []}, "structure": {"cell": {"a": 6.384, "b": 6.352, "c": 6.433, "beta": 114.83}, "sites": [["Rh", "4e", 0.2152, 0.008, 0.2062], ["Sb", "4e", 0.3445, 0.6285, 0.134], ["As", "4e", 0.1524, 0.1368, 0.8252]], "relaxed_in": "r²SCAN", "starting_structure": "a calculated one from the Materials Project"}, "ground_state": {"method": "r²SCAN", "program": "our DFT code", "energy_above_hull_meV_per_atom": 0, "magnetic_order": "none"}, "notes_on_the_results": {"notes": ["VASP then ran HSE06 on one of the defect's structures and on the perfect cell, with the atoms held. Those are the states that were stable in r²SCAN or might become so, and the hybrid hasn't tested any other charge. The valence-band top is the perfect cell's highest level, moved by r²SCAN's step from its k-point to the true top, and the gap of 0.6 eV is HSE06's by our DFT code. These values leave out spin–orbit coupling, which narrows the ground state's gap by 0.03 eV.", "The defect is neutral at every Fermi level, with no level found in the gap. No positive state was found to be stable in the gap. No negative state was found to be stable in the gap.", "Counting from the valence-band top, the study from r²SCAN's energies, in the same gap, has no level in the gap.", "At a charge of 0, it has 3 Rh at 2.36 to 2.40 Å and 1 Sb at 2.61 Å, where As had 3 Rh at 2.46 Å and 1 Sb at 2.67 Å.", "The remaining notes are on the crystal's structure and ground state.", "In r²SCAN, a gap as narrow as this crystal's is often half the real one, or less."], "on_the_method": {"known_error": "This sort of defect wasn't checked systematically, but donors' levels deeper than 0.1 eV were 0.3 eV from measured ones on average, and anion vacancies' 0.5 eV."}}, "run_times": {"this_property": ["Our DFT code, r²SCAN single point (12 atoms, 40 k-points): 6 s on 4 vCPUs (AMD EPYC 9R45).", "Our DFT code, HSE06 single point with band energies (12 atoms, 72 k-points, bands at 8 k-points): 3.7 min on 16 vCPUs (AMD EPYC).", "Our DFT code, r²SCAN single point with band energies (12 atoms, 90 k-points, bands at 4 k-points): 15 s on 4 vCPUs (AMD EPYC).", "Our DFT code, r²SCAN DFPT permittivity and Born charges with their ground state (12 atoms, 36 k-points): 2.7 min on 16 vCPUs (AMD EPYC).", "Our DFT code, r²SCAN DFPT Γ-point phonons with their ground state (12 atoms, 36 k-points): 12 min on 16 vCPUs (AMD EPYC).", "pydefect, finite-size charge corrections, 12 runs: 2 to 3 s each on 4 vCPUs (AMD EPYC), summing to 26 s.", "Its runs, timed or not, include those on the perfect crystal, and the semilocal search for the defect's structures."]}}